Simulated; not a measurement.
{"formula": "CsBi2Br7", "space_group": "P-1", "property": "dielectric response", "method": {"name": "r²SCAN perturbation theory for the field, and r²SCAN+rVV10 finite displacements for the vibrations, at 0 K", "program": "dft", "known_error": "In our tests of r²SCAN on salts of Pb or Bi, without spin–orbit coupling, the static permittivity was typically 17% from the measured one and up to 68% (12 crystals), and no electronic permittivity under 10 was compared with a measurement."}, "notes": ["The indices and the reflectance, at normal incidence, hold well below the gap and above the vibrations, and the polarisability is by Clausius and Mossotti's relation. A single permittivity is a mean over directions, and the single index and the reflectance follow from the mean electronic permittivity. The principal indices are listed lowest first, and the birefringence is their spread.", "Tensors have x along a and y in the plane of a and b, and a Born tensor is that of the atom at its site's listed position, with a row for each direction of the field. An element's sites are numbered in the structure's order.", "The listed frequencies are harmonic, at Γ and transverse, with each degenerate set given once. Stability away from Γ wasn't calculated.", "The remaining notes are on the crystal's structure and ground state.", "Without spin–orbit coupling, the gap in r²SCAN+rVV10 of a compound of Pb, Bi or Po can be far wider than the real one, as it is in PbTe and Bi₂Te₃.", "With spin–orbit coupling a gap in r²SCAN+rVV10 is usually too narrow, so it needn't be nearer the real one than the gap without."], "structure": {"cell": {"a": 7.518, "b": 9.559, "c": 10.575, "alpha": 76.04, "beta": 83.9, "gamma": 76.41}, "sites": [["Cs", "2i", 0.1105, 0.1377, 0.1863], ["Bi", "2i", 0.1928, 0.2946, 0.5593], ["Bi", "2i", 0.3723, 0.6404, 0.1254], ["Br", "2i", -0.0054, 0.7655, 0.1735], ["Br", "2i", 0.1309, 0.6245, 0.5717], ["Br", "2i", 0.2299, 0.0118, 0.5526], ["Br", "2i", 0.2514, 0.4861, 0.9504], ["Br", "2i", 0.3666, 0.8794, 0.9295], ["Br", "2i", 0.3981, 0.3423, 0.3247], ["Br", "2i", 0.461, 0.7919, 0.2992]], "relaxed_in": "r²SCAN+rVV10", "starting_structure": "a calculated one from the Materials Project"}, "values": {"static_permittivity": 11.4, "electronic_permittivity": 4.32, "ionic_permittivity": 7.1, "refractive_index": 2.08, "principal_refractive_indices": [2.043, 2.069, 2.119], "birefringence": 0.075, "reflectance_below_the_gap": 0.123, "electronic_polarisability_Å3_per_formula_unit": 44.9, "static_permittivity_tensor": [[10.3, -0.42, -1.5], [-0.42, 9.55, 1.67], [-1.5, 1.67, 14.4]], "electronic_permittivity_tensor": [[4.23, -0.06, -0.1], [-0.06, 4.28, 0.04], [-0.1, 0.04, 4.43]], "born_charges_e": [{"site": "Cs", "mean": 1.41, "tensor": [[1.36, -0.02, 0.05], [0.1, 1.48, -0.02], [0.02, 0.02, 1.39]]}, {"site": "Bi1", "mean": 4.36, "tensor": [[4.33, -0.6, -0.56], [-0.04, 4.0, -0.11], [0.11, -0.41, 4.75]]}, {"site": "Bi2", "mean": 4.36, "tensor": [[3.99, 0.29, 0.08], [-0.29, 4.42, 0.32], [-0.6, 0.6, 4.65]]}, {"site": "Br1", "mean": -1.64, "tensor": [[-2.2, 0.67, 1.05], [0.65, -0.83, -0.29], [1.14, -0.44, -1.89]]}, {"site": "Br2", "mean": -1.35, "tensor": [[-1.5, 0.38, -0.69], [0.34, -1.72, 0.07], [-0.66, 0.17, -0.82]]}, {"site": "Br3", "mean": -1.22, "tensor": [[-0.5, -0.13, 0.07], [-0.42, -2.46, -0.01], [0.03, 0.09, -0.71]]}, {"site": "Br4", "mean": -1.56, "tensor": [[-1.71, 0.24, 0.03], [0.34, -1.58, -0.87], [0.18, -1.01, -1.39]]}, {"site": "Br5", "mean": -1.19, "tensor": [[-0.67, -0.07, 0.18], [-0.06, -1.31, 0.84], [0.28, 0.84, -1.6]]}, {"site": "Br6", "mean": -1.54, "tensor": [[-1.01, -0.28, 1.17], [-0.23, -0.89, 0.64], [0.92, 0.73, -2.7]]}, {"site": "Br7", "mean": -1.62, "tensor": [[-2.09, -0.47, -1.38], [-0.4, -1.11, -0.56], [-1.4, -0.59, -1.67]]}], "infrared_active_frequencies_cm-1": [31, 33, 35, 39, 44, 44, 48, 50, 51, 55, 61, 63, 67, 73, 74, 89, 94, 106, 111, 114, 130, 135, 146, 152, 161, 190, 191], "permittivity_that_each_adds": [0.14, 0.05, 0.13, 0.15, 0.17, 0.47, 0.11, 0.07, 0.03, 0.2, 0.55, 0.33, 0.08, 0.83, 0.04, 0.87, 0.25, 0.09, 0.44, 0.47, 0.73, 0.07, 0.38, 0.11, 0.24, 0.05, 0.04], "other_optical_frequencies_cm-1": [25, 30, 33, 36, 40, 40, 43, 46, 48, 55, 56, 59, 60, 62, 67, 70, 72, 77, 88, 91, 98, 109, 117, 128, 140, 143, 151, 167, 191, 194], "highest_polar_longitudinal_frequency_cm-1": 202}, "ground_state": {"method": "r²SCAN+rVV10", "program": "dft", "energy_above_hull_meV_per_atom": 0, "magnetic_order": "none"}, "notes_on_the_results": {"notes": ["Of the 7.10 that the ions add to the mean permittivity, 0.87 comes from the vibration at 89 cm⁻¹ (kinetic energy 89% Br and 10% Bi), 0.83 from that at 73 cm⁻¹ (80% Br and 17% Bi) and 0.73 from that at 130 cm⁻¹ (77% Br and 23% Bi). The lowest vibration that adds 0.1 or more is at 31 cm⁻¹ (50% Br, 39% Bi and 11% Cs), and adds 0.14. The polar vibrations' mean frequency, weighted by what each adds and taken over inverse squares, is 67 cm⁻¹.", "The lowest optical vibration's kinetic energy is 54% Br, 26% Cs and 20% Bi, and the highest one's 76% Br and 24% Bi.", "The structure's symmetry forbids piezoelectricity."]}, "run_times": {"this_property": ["r²SCAN+rVV10 finite-difference Γ-point phonons with their ground state (20 atoms, 12 k-points): 3.1 min on 16 vCPUs (AMD EPYC).", "r²SCAN DFPT permittivity and Born charges with their ground state (20 atoms, 12 k-points, further k-points of its own for the field's response): 32 s on 16 vCPUs (AMD EPYC).", "Together these used 58 vCPU-minutes."]}}